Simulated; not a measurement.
{"formula": "Nb3Mo3AlSn", "space_group": "R3", "property": "Mössbauer parameters", "of": {"nucleus": "119Sn"}, "method": {"name": "r²SCAN", "program": "dft", "known_error": "In our tests its isomer shifts missed 27 measured ones by 0.12 mm/s on average, and its splittings were typically a quarter off, and too large for tin(II)."}, "notes": ["The parameters are for atoms at rest. Velocities are for the γ ray of 23.87 keV. The splitting has the sign of eQVzz, for the excited level's tabulated quadrupole moment Q of −132 mb (Stone, IAEA, INDC(NDS)-0833, 2021).", "The isomer shift is against CaSnO₃ or SnO₂, from the density at the nucleus by a straight line that is fitted to the measured shifts of 27 sites. How well it ranks similar crystals hasn't been tested.", "Spin–orbit coupling is left out, which can move the gradients at and beside Sn. In our tests it moved some heavy elements' by next to nothing, and Bi's in Bi₂Se₃ by over half."], "structure": {"cell": {"a": 7.261, "c": 8.877}, "sites": [["Nb", "9b", 0.0037, 0.7502, 0], ["Mo", "9b", 0.0845, 0.4145, 0.1617], ["Al", "3a", 0, 0, 0.2491], ["Sn", "3a", 0, 0, 0.746]], "relaxed_in": "r²SCAN", "starting_structure": "a calculated one from the Materials Project"}, "values": {"sites": {"Sn": {"isomer_shift_mm_per_s": 1.39, "quadrupole_splitting_mm_per_s": -0.06, "Vzz_1e21_V_per_m2": 0.68, "asymmetry": 0, "Vzz_axis": "along c"}}}, "ground_state": {"method": "r²SCAN", "program": "dft", "energy_above_hull_meV_per_atom": 32, "magnetic_order": "none"}, "notes_on_the_results": {"notes": ["By Löwdin's projections, Sn's valence shell holds 1.17 s and 2.98 p electrons, of which the p orbital along the axis of Vzz holds 0.99 electrons, and the two across it 0.99 each on average. These counts move charge from anions to cations, so they compare only between sites with like neighbours, and to about 0.03 electron. In our tests an imbalance of under 0.2 electron followed the gradient poorly. In a few test crystals an s electron was worth about +3.6 mm/s of shift, and a p electron −0.4."]}, "run_times": {"this_property": ["r²SCAN single point with electric field gradients, 2 runs (8 atoms): 17 s (1,372 k-points) and 37 s (3,456 k-points) on 16 vCPUs (AMD EPYC).", "r²SCAN single point (8 atoms, 686 k-points): 52 s on 4 vCPUs (AMD EPYC).", "Together these used 18 vCPU-minutes."]}}